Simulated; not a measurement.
{"formula": "LiMnAsO4", "space_group": "Pnma", "property": "lattice thermal conductivity", "of": {"temperature_K": 300}, "method": {"name": "the phonons' Boltzmann equation with three-phonon, four-phonon and isotope scattering but none by spins, and wave-like tunnelling between branches, on forces from r²SCAN+U", "program": "The DFT code, phono3py 4.13 and FourPhonon 1.3, with our own scripts for the force constants", "known_error": "In our tests near 300 K, some in PBEsol, crystals that were too anharmonic for this method or had imaginary modes came out at 0.3 to 4 times the measured value."}, "notes": ["The crystal is taken as perfectly ordered, and any mixing of its elements on one kind of site, as in a solid solution, would usually lower the conductivity, and greatly if their masses differ widely.", "The forces are those of the antiferromagnetic state that was calculated, at 0 K. Heat that the spins carry is left out, and so is their scattering of phonons. That scattering would lower the lattice's part, above all where the spins are disordered. In our test at 300 K, MnF₂, MnO and MnTe, and NiO and Fe₂O₃ with a U, came out at 0.7 to 1.4 times their measured conductivities, but Cr₂O₃ at 3.4 times.", "An element's sites are numbered in the order in which the structure lists them.", "Wavevectors q are in the reciprocal axes of the conventional cell.", "The remaining notes are on the crystal's structure and ground state.", "In our tests on oxides of divalent Mn or Ni, the gap in r²SCAN with a U was mostly too narrow, by up to 1.8 eV.", "r²SCAN+U can choose the wrong magnetic order, or give one to a crystal that really has none."], "caution": "Some of these results are doubtful; see the notes after them.", "values": {"conductivity_W_per_m_K": null}, "structure": {"cell": {"a": 10.734, "b": 6.164, "c": 4.916}, "sites": [["Li", "4a", 0, 0, 0], ["Mn", "4c", 0.2229, 0.25, 0.484], ["As", "4c", 0.41, 0.25, 0.9249], ["O", "4c", 0.0538, 0.25, 0.7169], ["O", "4c", 0.407, 0.25, 0.2657], ["O", "8d", 0.1639, 0.5358, 0.2753]], "relaxed_in": "r²SCAN+U (U = 1.7 eV on Mn)", "starting_structure": "a calculated one from the Materials Project"}, "ground_state": {"method": "r²SCAN+U", "program": "dft", "energy_above_hull_meV_per_atom": 0, "magnetic_order": "antiferromagnetic"}, "notes_on_the_results": {"notes": ["The conductivity isn't settled, since at 300 K the calculated widths of its phonons are on average 9.2% of their frequencies, and we trust this perturbation theory only up to 8%. Without four-phonon scattering, whose calculated rates are unsure once they are so high, the mean width would be 5.8%. The fitted force constants give no imaginary phonon.", "The solution itself came to 1.90 W/(m K), as a mean over directions. That and the figures below may be far off, and count as no values. In our tests, crystals that were too anharmonic mostly came out at 0.4 to 0.9 times their measured conductivities, but CuI at 4 times. The force constants were fitted to the forces in 50 randomly displaced supercells, with Born charges found by perturbation theory with PBEsol+U, on the crystal as relaxed in that, with a U of 3.9 eV on Mn.", "By direction, the solution came to 1.39 W/(m K) along a, 2.36 along b and 1.96 along c.", "The heat capacity is 2.70 MJ/(m³ K). In displacements as large as classical thermal motion's, the cubic forces are 16% of the harmonic ones. The strongest bonds set that figure, which says little of a loosely held atom. Over all the modes, most of which carry little heat, the phonons' widths are on average 9.2% of their frequencies, and would be 5.8% without four-phonon scattering. Four-phonon collisions make 16% of the scattering of those that carry the heat.", "Half of the heat is carried by phonons below 57 cm⁻¹, and nine tenths below 160, in a spectrum that reaches 894 and whose widest gap runs from 525 to 757. Half is carried by free paths of over 12 nm, in modes that hold 0.63% of the heat capacity. Half is carried by phonons that are faster than 2.8 km/s, and half by those that live longer than 3.7 ps. These medians follow whichever modes still carry the heat, so more scattering can raise them.", "By frequency, in steps of 50 cm⁻¹ from zero, the shares of the heat are 41, 41, 7, 3, 1, 2 and 0%, with 5% above 350. By branch, counted from the lowest at each wavevector, the first 6 carry 20, 39, 14, 5, 4 and 1%, and the other 78 together 16%.", "These are the 8 modes with the largest shares of the heat on this mesh of 189 wavevectors, each with its number of equivalent wavevectors, its frequency, speed and lifetime, and their joint share: branch 2 at q = (0, 1/7, 1/9), ×4, 40 cm⁻¹, 3.6 km/s, 25 ps, 8.8%; branch 2 at q = (1/3, 1/7, 1/9), ×8, 50 cm⁻¹, 3.2 km/s, 7.4 ps, 4.4%; branch 2 at q = (0, 1/7, 0), ×2, 24 cm⁻¹, 3.1 km/s, 26 ps, 3.8%; branch 2 at q = (1/3, 0, 1/9), ×4, 43 cm⁻¹, 3.2 km/s, 9.8 ps, 3.5%; branch 3 at q = (0, 1/7, 0), ×2, 46 cm⁻¹, 5.7 km/s, 6.5 ps, 3.2%; branch 3 at q = (0, 0, 1/9), ×2, 47 cm⁻¹, 6.0 km/s, 5.5 ps, 2.9%; branch 1 at q = (1/3, 1/7, 1/9), ×8, 44 cm⁻¹, 2.9 km/s, 5.2 ps, 2.6%; branch 2 at q = (1/3, 1/7, 0), ×4, 39 cm⁻¹, 2.8 km/s, 7.8 ps, 2.2%. The modes nearest Γ also stand for the longer waves that the mesh misses, so their shares, and those of the lowest frequencies, depend on the mesh. The four-phonon rates are sampled at random, so the lifetime and share of a mode that is scattered mostly that way can be far off.", "It would be 17% higher without four-phonon scattering, the same with one isotope of each element, and the same by relaxation times. Tunnelling between modes gives 27% of it, or 0.52 W/(m K), which is left out of the shares of the heat above. Our own correction for the longest sound waves, which phono3py's mesh samples poorly, gives 12% of the conductivity. In grains of 100 nm, whose walls scatter every phonon, it is 1.66 W/(m K), or 87% as much. That includes 0.52 W/(m K) of tunnelling, which was calculated again with the walls' scattering added to the modes' widths. Of the heat in those grains, tunnelling aside, half is carried below 64 cm⁻¹ and nine tenths below 183, and the lowest three branches carry 69%. With tunnelling, the conductivity within such a grain is 1.27 W/(m K) along a, 2.01 along b and 1.69 along c. Tunnelling isn't calculated again for the mean values without four-phonon scattering and with one isotope of each element, but is held at 0.52 W/(m K).", "By the fitted force constants, the lowest optical mode at Γ is 63 cm⁻¹, moving the atoms mostly along b, with 43% of its kinetic energy on As, 30% on O (18% on O3), 16% on Mn and 11% on Li; and the lowest mode of the waves that double the cell, at q = (1/2, 0, 0), is 43 cm⁻¹, moving the atoms mostly along b, with 39% of its kinetic energy on As, 31% on O (17% on O3) and 25% on Mn. A mode can be low because its atoms are heavy, so these shares needn't show which atom is held most loosely.", "At 300 K its phonons are strongly damped. Heat then also shifts their frequencies, which is left out, and can change the value by a third or more.", "A separate calculation of its harmonic spectrum, by frozen waves, found no imaginary mode at its own wavevectors."]}, "run_times": {"this_property": ["Drawing of randomly displaced supercells: 2 s on 4 vCPUs (AMD EPYC).", "r²SCAN+U single point, 54 runs (spin-polarised): from 14 s (112 atoms, 2 k-points) to 66 s (140 atoms, 6 k-points) on 16 vCPUs (AMD EPYC), summing to 26 min.", "PBEsol+U single point (28 atoms, 36 k-points, spin-polarised): 35 s on 4 vCPUs (AMD EPYC).", "PBEsol+U single point (28 atoms, 120 k-points, spin-polarised): 24 s on 16 vCPUs (AMD EPYC).", "PBEsol+U relaxation (28 atoms, 36 k-points, spin-polarised, 6 steps): 20 s on 16 vCPUs (AMD EPYC).", "PBEsol+U single point with band energies, 2 runs (28 atoms, 120 k-points, spin-polarised): 21 s (bands at 8 k-points) and 44 s (bands at 68 k-points) on 16 vCPUs (AMD EPYC).", "PBEsol+U DFPT permittivity and Born charges with their ground state (28 atoms, 48 k-points, further k-points of its own for the field's response, spin-polarised): 67 s on 16 vCPUs (AMD EPYC).", "phono3py and FourPhonon, phonon Boltzmann transport with three-phonon scattering and randomly sampled four-phonon processes, after a fit of force constants to given forces (28 atoms, 189 three-phonon q-points): 5.2 min on 16 vCPUs (Intel Xeon).", "Together these used 9.0 vCPU-hours."]}}